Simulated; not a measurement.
{"material": "amorphous As₁₇Te₈₃", "family": "infrared chalcogenide glasses", "design": {"base": "Te", "second": "As", "second_percent": 17, "third": null, "third_percent": 0, "fourth": null, "fourth_percent": 0}, "nominal_atomic_percent": {"As": 17.0, "Te": 83.0}, "method": "One cell of this glass, which learned potentials quenched from the melt and DFT then relaxed. One cell's values scatter about the glass's. The melts were cooled under a load, which was chosen to bring six trial glasses near their measured densities. So fast a quench leaves more disorder than a real glass has, and the composition may really crystallise or unmix. VASP then calculated the cells in r²SCAN+rVV10 at one k-point, without spin. A cell counts as relaxed if no force is over 0.15 eV/Å. A learned potential proposes how the ions follow a strain or a field, and directions in which it slides are pinned. That can leave one cell's modulus a fifth too high. The moduli are Voigt's averages, an upper bound. Neighbours are counted within 0.4 Å of the sum of their covalent radii but not across four-membered rings, and their means are over the atoms. The mean bond length averages each kind of bond's median. The formation energy is from the elements' crystals and molecules, whose runs had their own cutoff and k-meshes, with no correction. The electrons' responses are plain r²SCAN's. The spectrum is of independent electrons on a finer mesh, with the empty bands raised by HSE06's shift. Tauc's line is fitted where α is 100,000 to 400,000 per cm. The index is at 1550 nm, from that spectrum alone. The index leaves out the defects' absorption, below the Tauc gap or under 0.25 eV in r²SCAN. A nearly gapless cell's index can be a fifth from the others'.", "check_against_measurements": {"summary": "Against measurements on chalcogenide films and glasses, this method's mean error, and its root-mean-square error in a change, were: density 3% low and 4% (32 cases, and 1 with no value); Young's modulus 14% low and 20% (32 cases); index 7% high and 11% (18 cases); dielectric constant κ 4% high and 24% (8 cases, and 2 with no value); Tauc gap 22% low and 29% (27 cases). Over amorphous materials of all sorts, they were 1% high and 2% for 50 bond lengths, and 1% high and 13% for 53 coordination numbers. Between like materials the Tauc gap did no better than predicting no change. There were too few cases to judge dielectric constant κ. No formation energy or thermal conductivity was compared.", "properties": {"density": {"bar": "met", "least_change_taken_as_resolved": "10%"}, "Young's modulus": {"bar": "missed, with an error in a change of 20%, against a bar of 13% and 44% for predicting no change", "least_change_taken_as_resolved": "22%"}, "refractive index": {"bar": "missed, with an error in a change of 11%, against a bar of 3.5% and 22% for predicting no change", "least_change_taken_as_resolved": "13%"}, "mean bond length": {"bar": "missed, with an error in a change of 2.7% among films, against a bar of 2% and 22% for predicting no change", "least_change_taken_as_resolved": "4%"}, "mean coordination number": {"bar": "missed, with an error in a change of 13% (15% among films), against a bar of 10% and 69% for predicting no change", "least_change_taken_as_resolved": "17%"}}, "failed": {"Tauc gap, between like materials": "an error in a change of 29%, against a bar of 9% and 24% for predicting no change"}}, "atoms_in_the_cell": {"As": 18, "Te": 85}, "density_g_per_cm3": 5.566, "youngs_modulus_gpa": 18.448, "mean_coordination": 2.388, "mean_bond_length_angstrom": 2.775, "formation_energy_ev_per_atom": 0.124, "bulk_modulus_gpa": 14.354, "shear_modulus_gpa": 7.174, "failures": [], "structure_from_the_learned_potential": {"cubic_cell_side_angstrom": 15.15, "positions_angstrom": {"As": [[9.49, 10.116, 2.923], [11.468, 2.167, 1.303], [12.043, 13.294, 0.942], [2.484, 8.188, 10.515], [8.616, 5.39, 11.471], [14.493, 10.342, 10.427], [12.956, 0.788, 12.792], [5.969, 7.708, 10.043], [7.962, 3.293, 5.337], [8.812, 0.961, 5.149], [4.153, 3.245, 4.791], [0.184, 13.011, 2.849], [12.513, 10.812, 7.106], [5.866, 13.002, 6.243], [10.739, 4.235, 11.02], [7.266, 12.05, 4.505], [6.409, 0.519, 14.69], [8.82, 1.001, 2.635]], "Te": [[0.499, 13.305, 14.114], [6.328, 0.256, 2.201], [10.742, 8.088, 12.682], [2.904, 1.323, 6.274], [3.071, 12.453, 5.7], [5.29, 6.587, 13.763], [13.217, 6.166, 6.236], [8.938, 10.536, 14.133], [5.692, 0.001, 10.345], [2.56, 12.567, 1.853], [12.328, 14.054, 4.795], [0.156, 8.096, 9.273], [1.955, 10.958, 11.233], [6.174, 0.398, 5.808], [13.48, 9.226, 13.362], [0.251, 11.799, 5.161], [5.608, 10.892, 2.749], [4.094, 8.773, 8.504], [10.375, 12.27, 10.345], [1.05, 8.732, 5.528], [6.754, 12.371, 11.913], [10.277, 13.352, 2.913], [10.335, 4.54, 5.116], [7.597, 3.366, 14.837], [14.584, 7.332, 15.084], [0.079, 1.389, 14.108], [0.907, 4.945, 12.133], [3.167, 1.018, 0.092], [5.036, 4.209, 11.145], [12.645, 7.407, 3.297], [10.71, 8.75, 4.799], [7.627, 2.966, 11.671], [9.491, 7.28, 8.33], [10.721, 9.232, 0.821], [11.196, 2.657, 13.787], [10.604, 3.954, 8.348], [3.067, 12.427, 8.482], [14.072, 2.529, 6.105], [11.679, 12.226, 12.748], [3.243, 14.472, 11.81], [1.131, 10.528, 13.876], [7.49, 9.878, 5.992], [1.89, 4.636, 1.232], [5.813, 5.52, 2.605], [4.472, 2.26, 9.206], [13.444, 0.312, 1.516], [13.069, 4.949, 14.245], [13.253, 4.017, 1.778], [2.508, 6.998, 14.249], [7.249, 11.652, 8.23], [14.152, 13.324, 11.749], [7.162, 6.233, 7.199], [9.851, 0.064, 10.746], [12.461, 6.254, 10.956], [8.005, 12.58, 0.631], [0.158, 8.449, 2.923], [8.737, 3.768, 2.204], [9.075, 6.043, 13.972], [8.187, 0.324, 8.51], [1.767, 3.131, 3.568], [2.523, 5.405, 9.946], [14.616, 11.895, 8.247], [4.538, 3.775, 0.659], [13.707, 1.903, 10.549], [2.552, 0.374, 2.712], [13.489, 4.732, 8.691], [14.427, 15.046, 6.876], [4.02, 5.32, 6.353], [7.253, 8.649, 2.983], [12.28, 0.087, 8.957], [1.982, 2.212, 12.187], [1.014, 5.966, 6.129], [1.67, 14.675, 9.374], [8.925, 14.79, 14.315], [11.72, 9.684, 9.358], [3.756, 7.111, 3.469], [13.583, 11.309, 1.882], [10.791, 12.916, 6.853], [3.201, 8.796, 1.295], [7.693, 3.426, 8.049], [8.129, 9.198, 9.898], [11.476, 1.995, 4.546], [5.136, 13.239, 13.937], [1.239, 2.985, 7.72], [5.458, 8.968, 12.352]]}}, "structure_relaxed_by_dft": {"cubic_cell_side_angstrom": 15.38, "positions_angstrom": {"As": [[9.532, 10.277, 2.99], [11.809, 2.421, 1.748], [12.331, 13.789, 1.091], [2.613, 8.401, 11.126], [8.609, 5.364, 11.59], [14.818, 10.406, 10.893], [13.147, 0.987, 13.004], [5.925, 7.893, 10.32], [8.032, 3.283, 5.493], [8.979, 1.037, 5.114], [4.161, 3.148, 4.543], [0.311, 13.287, 3.004], [12.99, 10.667, 7.417], [6.148, 13.385, 6.417], [10.709, 4.111, 11.153], [7.399, 12.224, 4.648], [6.946, 0.833, 14.832], [9.039, 1.218, 2.596]], "Te": [[0.431, 14.04, 14.222], [6.573, 0.494, 2.071], [10.634, 8.061, 12.686], [2.76, 1.332, 5.967], [3.545, 12.839, 5.923], [4.922, 6.165, 13.741], [13.592, 6.298, 6.357], [8.925, 10.619, 14.628], [5.914, 15.341, 10.395], [2.618, 12.705, 1.979], [12.447, 14.092, 5.104], [0.192, 7.958, 10.164], [1.849, 10.957, 11.931], [6.359, 0.502, 5.587], [13.438, 9.729, 13.705], [0.427, 12.077, 5.405], [5.728, 11.066, 2.887], [4.035, 9.089, 8.937], [10.711, 11.892, 10.711], [1.049, 9.126, 5.244], [6.558, 11.773, 12.131], [10.532, 13.534, 3.014], [10.279, 4.614, 5.033], [7.619, 3.411, 14.938], [14.621, 7.559, 15.103], [0.053, 1.628, 14.262], [0.721, 5.04, 12.065], [3.397, 0.843, 0.1], [4.899, 4.072, 11.106], [12.744, 7.574, 3.312], [11.033, 9.15, 4.839], [7.608, 2.935, 11.751], [9.545, 7.133, 8.519], [10.908, 9.524, 0.913], [11.41, 2.68, 14.07], [10.653, 4.204, 8.383], [3.138, 12.741, 8.652], [14.44, 2.25, 7.25], [12.205, 12.71, 12.876], [3.55, 14.881, 12.04], [0.444, 11.043, 14.597], [7.577, 10.021, 6.103], [1.694, 4.702, 0.995], [5.642, 5.404, 2.468], [4.667, 2.01, 9.083], [13.738, 0.453, 1.977], [13.097, 4.997, 14.425], [13.596, 4.331, 1.804], [2.204, 7.157, 14.295], [7.335, 11.619, 8.463], [14.633, 13.722, 11.704], [7.144, 6.231, 7.393], [10.064, 15.374, 10.718], [12.379, 6.147, 11.436], [8.088, 12.914, 0.605], [15.357, 8.582, 2.735], [8.933, 3.884, 2.085], [9.13, 6.16, 14.085], [8.448, 0.395, 8.497], [1.748, 3.124, 3.356], [2.541, 5.53, 10.028], [15.248, 11.479, 8.474], [4.313, 3.915, 0.245], [13.79, 2.004, 10.657], [2.57, 0.295, 2.684], [13.707, 4.814, 8.707], [15.062, 14.777, 7.076], [4.145, 5.085, 6.315], [7.322, 8.779, 3.041], [12.448, 15.304, 9.233], [2.133, 2.635, 12.567], [0.988, 6.252, 6.065], [1.564, 14.964, 9.295], [9.282, 14.991, 14.486], [11.957, 9.615, 9.616], [3.657, 7.117, 3.207], [13.921, 11.696, 1.844], [11.32, 12.798, 7.256], [3.3, 8.811, 1.023], [7.828, 3.375, 8.216], [8.168, 9.311, 9.931], [11.897, 2.451, 4.525], [5.069, 13.313, 13.84], [1.586, 3.515, 7.376], [5.502, 9.1, 12.681]]}}, "run_times": ["melt and quench on a learned NEP in LAMMPS, and an anneal on PET-MAD-S 1.6, 6 runs (97 to 104 atoms): 600 to 1,588 s each on 4 vCPUs (AMD EPYC, Intel Xeon).", "r²SCAN+rVV10 relaxation in VASP, 6 runs (97 to 104 atoms): 983 to 2,358 s each on 16 vCPUs (AMD EPYC, Intel Xeon).", "a step, with no result, 4 runs: 92 to 138 s each on 16 vCPUs (AMD EPYC).", "r²SCAN+rVV10 elastic constants in VASP, 6 runs (97 to 104 atoms): 1,019 to 1,418 s each on 16 vCPUs (AMD EPYC, Intel Xeon).", "HSE06 levels in VASP, 4 runs (97 to 104 atoms): 208 to 316 s each on 16 vCPUs (AMD EPYC, Intel Xeon).", "r²SCAN optical spectrum in VASP, 4 runs (97 to 104 atoms): 489 to 948 s each on 16 vCPUs (AMD EPYC, Intel Xeon)."]}